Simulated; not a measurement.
{"material": "P-3m1 Sb₂Te(0001) on Pnma NiSi(111)", "family": "joints between two conductors", "design": {"substrate": "NiSi", "film": "Sb2Te", "fit": 1}, "method": "One abrupt interface between two stoichiometric slabs in vacuum, at 0 K, with the film strained to the substrate. Indices are on the axes of each space group's standard setting. Each crystal was relaxed beforehand in r²SCAN+rVV10 in VASP. The learned potential PET-MAD ranked its faces and endings, and with D3 chose the arrangement, and but for magnetic metals and some other magnets set the film's thinning and inner displacements and each slab's far face, which DFT holds as they are. r²SCAN+rVV10 in our DFT code (PAW, 480 eV, dipole correction) relaxed up to 6 Å on each side of the interface, and the same atoms of each slab alone, for up to three pairs of endings. The values are those of the pair with the highest work of separation less the cost of its two cuts, which is the potential's less what the bare slabs gain in DFT.", "check_against_measurements": {"summary": "The works were compared with published values for 30 pairs. The 6 pairs of solid elements, whose values rest on estimated surface energies, were 0.27 J/m² off (root mean square), but the 24 of a metal on a carbide, nitride or boride, mostly measured as liquid drops and then raised by 28% (the median by which the solid metals' calculated surface energies exceed their liquids' measured surface tensions), were 1.3 J/m² too high on average, and their differences hardly beat predicting none (1.15 against 1.26 J/m²). The work functions of 41 faces, nearly all of elements, were 0.31 eV off, and 0.11 eV too low on average. Works between other compounds, and the distance, are unchecked. About a fifth of the library was added after this comparison: most of its magnets, ordered alloys and semimetals, every crystal of over 24 atoms, and those with Pr, Nd or a noble gas.", "properties": {"work of separation": {"bar": "missed, with an error in a change of 1.18 J/m², against a bar of 0.45 and 1.44 for predicting no change", "least_change_taken_as_resolved": "1.45 J/m²"}, "contact potential": {"bar": "missed, with an error in a change of 0.41 eV, against a bar of 0.30 and 0.82 for predicting no change", "least_change_taken_as_resolved": "0.45 eV"}}}, "warnings": ["Nothing tests how far the two crystals would react in time, or whether this interface could be grown. Other faces, endings or oxygen contents can give very different values."], "caution": "Some of these results are doubtful; see the notes after them.", "substrate": {"formula": "NiSi", "space_group": "Pnma", "lattice_lengths_A": [5.109, 3.329, 5.567], "face": "(111)", "cells_in_the_ending": 1, "outer_planes_before_relaxing": "Ni₂, NiSi at 1.1 Å, NiSi₂ at 1.4 Å, Si at 1.8 Å", "on_the_relaxed_bare_face": "each element's outermost atom lies at a depth of 0.0 Å for Ni and 0.7 Å for Si", "bare_work_function_eV": 4.5}, "film": {"formula": "Sb2Te", "space_group": "P-3m1", "lattice_lengths_A": [4.316, 4.316, 17.768], "face": "(0001)", "cells_in_the_ending": 1, "outer_planes_before_relaxing": "Sb, Sb at 1.5 Å", "on_the_relaxed_bare_face": "each element's outermost atom lies at a depth of 0.0 Å for Sb and 7.9 Å for Te", "note": "The lattice lengths are the unstrained crystal's, and the bare levels the strained film's.", "bare_work_function_eV": 4.44}, "fit": "7 cells of Sb₂Te(0001) on 3 of NiSi(111), with [1-100] along [10-1], in 113.9 Å² and 183 atoms; the film is strained by +3.8% and −2.8% in the plane and −0.3% along its normal", "values": {"work_of_separation_J_per_m2": 1.48, "shortest_distance_across_A": 2.4, "contact_potential_eV": -0.06}, "standard_errors": {}, "definitions": {"work_of_separation_J_per_m2": "The energy to part the interface into two relaxed slabs, with the film still strained.", "shortest_distance_across_A": "The shortest distance between an atom of the substrate and one of the film.", "contact_potential_eV": "The film's work function less the substrate's, on the bare faces that join."}, "search": ["the learned potential PET-MAD, with D3's dispersion, relaxed 96 placings of 6 pairs of endings, and has a work of separation of 1.59 J/m² for this one", "NiSi ends, before relaxing and in one cell of its face, in Ni₂, NiSi at 1.1 Å, NiSi₂ at 1.4 Å, Si at 1.8 Å", "Sb₂Te ends, before relaxing and in one cell of its face, in Sb, Sb at 1.5 Å"], "other_endings": ["in the same DFT with NiSi ending in Ni, NiSi at 0.8 Å, NiSi₂ at 1.2 Å, Si at 1.5 Å (the cut goes through a plane of Ni₂, and leaves it partly filled, with Ni), which ranks 0.27 J/m² behind: contact potential −0.33 eV and work of separation 1.09 J/m², with a bare work function of 4.77 eV for NiSi and Sb–Ni nearest across (its joined cell's furthest atom, of Sb, moved 0.95 Å)", "in the same DFT with Sb₂Te ending in Te, Sb at 1.7 Å, which ranks 0.31 J/m² behind: contact potential +0.05 eV and work of separation 1.17 J/m², with a bare work function of 4.56 eV for Sb₂Te and Te–Ni nearest across (its joined cell's furthest atom, of Te, moved 0.44 Å)"], "bonding": "shortest distance across 2.40 Å (Sb–Ni, the film's atom first); contacts within 1.17 times their covalent radii and 0.7 Å of both atoms' shortest: Sb–Ni 14.9 per nm² at 2.40–3.01 Å, Sb–Si 4.4 per nm² at 2.75–2.90 Å", "structure": {"cell_A": [[4.281, 6.226, 0.0], [-14.012, 6.226, 0.0], [0.0, 0.0, 40.96]], "symbols": "Si Ni Si Si Ni Si Ni Ni Si Ni Si Si Ni Si Ni Ni Si Ni Si Si Ni Si Ni Ni Si Ni Si Si Ni Si Ni Ni Si Ni Si Si Ni Si Ni Ni Si Ni Si Si Ni Si Ni Ni Si Ni Si Si Ni Si Ni Ni Si Ni Si Si Ni Si Ni Ni Si Ni Si Si Ni Si Ni Ni Si Ni Si Si Ni Si Ni Ni Si Ni Si Si Ni Si Ni Ni Si Ni Si Si Ni Si Ni Ni Si Ni Si Si Ni Si Ni Ni Si Ni Si Si Ni Si Ni Ni Si Ni Si Si Ni Si Ni Ni Te Sb Te Sb Te Sb Sb Sb Sb Te Sb Te Sb Te Sb Sb Sb Sb Te Sb Te Sb Te Sb Sb Sb Sb Te Sb Te Sb Te Sb Sb Sb Sb Te Sb Te Sb Te Sb Sb Sb Sb Te Sb Te Sb Te Sb Sb Sb Sb Te Sb Te Sb Te Sb Sb Sb Sb", "substrate_atoms": 120, "positions_from_the_learned_potential_A": [[-4.83, 8.93, 6.5], [-3.2, 7.37, 6.7], [-10.89, 5.72, 6.67], [-7.13, 6.46, 6.68], [-8.67, 4.87, 6.95], [-8.64, 9.66, 7.07], [-6.49, 9.94, 7.81], [-5.53, 7.45, 8.13], [-3.27, 7.8, 8.88], [-7.67, 6.25, 9.04], [-9.07, 4.47, 9.19], [-11.51, 5.46, 9.23], [-8.64, 9.94, 9.44], [-6.93, 8.42, 9.59], [-4.7, 8.72, 10.36], [-3.73, 6.23, 10.6], [-7.58, 6.54, 11.32], [-7.69, 11.24, 11.54], [-7.28, 3.25, 11.68], [-5.44, 10.48, 11.74], [-6.85, 8.71, 11.88], [-5.14, 7.18, 12.09], [-2.9, 7.49, 12.81], [-8.01, 4.99, 13.08], [-11.86, 5.31, 13.79], [-5.87, 9.99, 14.02], [-7.3, 8.26, 14.15], [-3.66, 9.23, 14.28], [-5.04, 7.46, 14.4], [-9.43, 5.92, 14.55], [-7.19, 6.29, 15.27], [-8.1, 10.02, 15.48], [-5.79, 10.22, 16.34], [-4.04, 8.79, 16.67], [-5.53, 7.07, 16.71], [-7.99, 8.08, 16.64], [-9.41, 6.29, 16.77], [-7.72, 4.78, 16.99], [-7.37, 11.25, 17.45], [-6.36, 8.69, 18.11], [-10.93, 8.93, 6.5], [-9.3, 7.37, 6.7], [1.3, 5.72, 6.67], [-13.23, 6.46, 6.68], [-10.49, 11.09, 6.95], [-0.73, 3.43, 7.07], [1.43, 3.71, 7.81], [-11.62, 7.45, 8.13], [-9.37, 7.8, 8.88], [-13.77, 6.25, 9.04], [-10.89, 10.7, 9.19], [0.68, 5.46, 9.23], [-0.72, 3.72, 9.44], [0.98, 2.19, 9.59], [-10.79, 8.72, 10.36], [-9.83, 6.23, 10.6], [-13.68, 6.54, 11.32], [0.23, 5.01, 11.54], [-9.1, 9.47, 11.68], [2.48, 4.25, 11.74], [1.07, 2.49, 11.88], [-11.24, 7.18, 12.09], [-8.99, 7.48, 12.81], [-9.83, 11.22, 13.1], [0.33, 5.32, 13.8], [2.02, 3.8, 14.05], [0.65, 2.01, 14.14], [-9.78, 9.21, 14.22], [-11.15, 7.45, 14.39], [2.77, 5.97, 14.6], [-13.25, 6.25, 15.33], [-0.16, 3.81, 15.53], [2.07, 4.15, 16.36], [-10.2, 8.81, 16.53], [-11.65, 7.12, 16.8], [-0.04, 1.8, 16.55], [2.81, 6.31, 16.88], [-9.54, 10.96, 17.08], [0.49, 5.03, 17.77], [1.45, 2.63, 17.97], [-3.02, 2.71, 6.5], [-1.38, 1.14, 6.7], [-4.79, 5.72, 6.67], [-1.04, 6.46, 6.68], [-2.57, 4.87, 6.95], [-6.82, 3.43, 7.07], [-4.67, 3.71, 7.81], [0.57, 7.45, 8.13], [-1.45, 1.58, 8.88], [-1.58, 6.25, 9.04], [-2.97, 4.47, 9.19], [-5.42, 5.46, 9.23], [-6.82, 3.72, 9.44], [-0.83, 8.42, 9.59], [-2.88, 2.49, 10.36], [2.37, 6.23, 10.6], [-1.48, 6.54, 11.32], [-5.87, 5.01, 11.54], [-1.18, 3.25, 11.68], [-3.62, 4.25, 11.74], [-5.03, 2.49, 11.88], [0.96, 7.18, 12.09], [-1.08, 1.26, 12.81], [-1.91, 4.99, 13.06], [-5.78, 5.3, 13.81], [-4.07, 3.77, 14.0], [-1.21, 8.25, 14.16], [-1.83, 3.0, 14.21], [1.04, 7.48, 14.34], [-3.34, 5.93, 14.51], [-1.09, 6.26, 15.28], [-6.24, 3.77, 15.55], [-3.98, 4.11, 16.28], [-2.26, 2.59, 16.45], [0.62, 7.04, 16.65], [-1.86, 7.99, 16.66], [-3.34, 6.3, 16.71], [-1.64, 4.75, 17.03], [-5.54, 5.05, 17.63], [-4.5, 2.58, 17.86], [-2.07, 4.2, 34.46], [0.39, 3.89, 32.79], [-0.53, 6.22, 30.84], [-1.87, 4.1, 28.93], [0.57, 3.8, 27.25], [-0.48, 6.2, 24.7], [-1.85, 4.14, 23.19], [0.73, 3.81, 20.1], [-0.5, 6.74, 19.31], [-12.69, 7.76, 34.46], [-10.23, 7.44, 32.79], [-11.15, 9.78, 30.84], [-12.49, 7.66, 28.93], [-10.05, 7.35, 27.25], [-11.1, 9.76, 24.7], [-12.45, 7.62, 23.13], [-9.79, 7.31, 21.13], [-10.46, 9.46, 19.32], [1.77, 5.98, 34.46], [-9.79, 11.89, 32.79], [-0.97, 1.77, 30.84], [1.97, 5.88, 28.93], [-9.61, 11.8, 27.25], [-0.92, 1.75, 24.7], [1.96, 5.93, 23.18], [-9.6, 11.74, 21.14], [-0.75, 1.3, 19.2], [-9.3, 5.09, 34.46], [-6.84, 4.78, 32.79], [-7.76, 7.11, 30.84], [-9.09, 4.99, 28.93], [-6.66, 4.68, 27.25], [-7.71, 7.09, 24.7], [-9.1, 4.96, 23.19], [-6.62, 4.58, 21.12], [-7.55, 6.6, 19.13], [-8.85, 9.54, 34.46], [-6.4, 9.22, 32.79], [-11.59, 5.33, 30.84], [-8.65, 9.43, 28.93], [-6.22, 9.13, 27.25], [-11.54, 5.31, 24.7], [-8.66, 9.45, 23.22], [-6.25, 9.07, 20.87], [-11.38, 5.34, 19.78], [-1.62, 8.65, 34.46], [-3.45, 2.11, 32.79], [-4.37, 4.44, 30.84], [-1.42, 8.54, 28.93], [-3.27, 2.02, 27.25], [-4.32, 4.42, 24.7], [-1.39, 8.56, 23.15], [-3.06, 2.04, 21.04], [-4.18, 4.41, 19.64], [-5.46, 6.87, 34.46], [-3.0, 6.55, 32.79], [-3.92, 8.89, 30.84], [-5.26, 6.77, 28.93], [-2.82, 6.46, 27.25], [-3.87, 8.87, 24.7], [-5.28, 6.74, 23.16], [-2.84, 6.56, 21.03], [-3.82, 8.81, 19.34]], "relaxed_positions_A": [[-4.83, 8.93, 6.5], [-3.2, 7.37, 6.7], [-10.89, 5.72, 6.67], [-7.13, 6.46, 6.68], [-8.67, 4.87, 6.95], [-8.64, 9.66, 7.07], [-6.49, 9.94, 7.81], [-5.53, 7.45, 8.13], [-3.27, 7.8, 8.88], [-7.67, 6.25, 9.04], [-9.07, 4.47, 9.19], [-11.51, 5.46, 9.23], [-8.64, 9.94, 9.44], [-6.93, 8.42, 9.59], [-4.7, 8.72, 10.36], [-3.73, 6.23, 10.6], [-7.58, 6.54, 11.32], [-7.69, 11.24, 11.54], [-7.28, 3.25, 11.68], [-5.44, 10.48, 11.74], [-6.85, 8.71, 11.88], [-5.14, 7.18, 12.09], [-2.9, 7.49, 12.8], [-8.01, 5.0, 13.08], [-11.85, 5.3, 13.82], [-5.86, 9.98, 14.05], [-7.29, 8.26, 14.17], [-3.65, 9.23, 14.27], [-5.03, 7.46, 14.41], [-9.43, 5.93, 14.57], [-7.18, 6.28, 15.29], [-8.07, 10.0, 15.53], [-5.78, 10.25, 16.38], [-4.02, 8.8, 16.66], [-5.5, 7.06, 16.74], [-7.97, 8.06, 16.7], [-9.38, 6.3, 16.76], [-7.68, 4.77, 17.01], [-7.36, 11.28, 17.51], [-6.34, 8.68, 18.13], [-10.93, 8.93, 6.5], [-9.3, 7.37, 6.7], [1.3, 5.72, 6.67], [-13.23, 6.46, 6.68], [-10.49, 11.09, 6.95], [-0.73, 3.43, 7.07], [1.43, 3.71, 7.81], [-11.62, 7.45, 8.13], [-9.37, 7.8, 8.88], [-13.77, 6.25, 9.04], [-10.89, 10.7, 9.19], [0.68, 5.46, 9.23], [-0.72, 3.72, 9.44], [0.98, 2.19, 9.59], [-10.79, 8.72, 10.36], [-9.83, 6.23, 10.6], [-13.68, 6.54, 11.32], [0.23, 5.01, 11.54], [-9.1, 9.47, 11.68], [2.48, 4.25, 11.74], [1.07, 2.49, 11.88], [-11.24, 7.18, 12.09], [-8.98, 7.48, 12.83], [-9.83, 11.23, 13.1], [0.35, 5.32, 13.81], [2.04, 3.8, 14.06], [0.66, 2.0, 14.15], [-9.76, 9.23, 14.25], [-11.13, 7.47, 14.39], [2.81, 5.98, 14.62], [-13.23, 6.24, 15.37], [-0.14, 3.81, 15.54], [2.09, 4.17, 16.39], [-10.17, 8.83, 16.54], [-11.59, 7.12, 16.81], [-0.02, 1.81, 16.58], [2.85, 6.33, 16.91], [-9.51, 10.96, 17.13], [0.49, 5.05, 17.79], [1.51, 2.64, 17.98], [-3.02, 2.71, 6.5], [-1.38, 1.14, 6.7], [-4.79, 5.72, 6.67], [-1.04, 6.46, 6.68], [-2.57, 4.87, 6.95], [-6.82, 3.43, 7.07], [-4.67, 3.71, 7.81], [0.57, 7.45, 8.13], [-1.45, 1.58, 8.88], [-1.58, 6.25, 9.04], [-2.97, 4.47, 9.19], [-5.42, 5.46, 9.23], [-6.82, 3.72, 9.44], [-0.83, 8.42, 9.59], [-2.88, 2.49, 10.36], [2.37, 6.23, 10.6], [-1.48, 6.54, 11.32], [-5.87, 5.01, 11.54], [-1.18, 3.25, 11.68], [-3.62, 4.25, 11.74], [-5.03, 2.49, 11.88], [0.96, 7.18, 12.09], [-1.07, 1.26, 12.83], [-1.89, 5.01, 13.06], [-5.77, 5.3, 13.82], [-4.06, 3.76, 13.99], [-1.2, 8.24, 14.16], [-1.82, 3.02, 14.21], [1.06, 7.48, 14.36], [-3.32, 5.93, 14.5], [-1.06, 6.26, 15.31], [-6.23, 3.76, 15.54], [-3.96, 4.12, 16.27], [-2.23, 2.6, 16.44], [0.66, 7.05, 16.68], [-1.84, 8.0, 16.7], [-3.31, 6.31, 16.68], [-1.64, 4.75, 17.04], [-5.5, 5.04, 17.6], [-4.45, 2.6, 17.87], [-2.11, 4.18, 34.6], [0.35, 3.87, 32.94], [-0.57, 6.2, 30.98], [-1.9, 4.08, 29.07], [0.53, 3.78, 27.39], [-0.52, 6.19, 24.84], [-1.89, 4.11, 23.33], [0.72, 3.79, 20.08], [-0.57, 6.77, 19.29], [-12.73, 7.74, 34.6], [-10.27, 7.43, 32.94], [-11.19, 9.76, 30.98], [-12.52, 7.64, 29.07], [-10.09, 7.34, 27.39], [-11.14, 9.74, 24.84], [-12.52, 7.61, 23.27], [-9.71, 7.29, 21.12], [-10.44, 9.43, 19.38], [1.73, 5.96, 34.6], [-9.83, 11.88, 32.94], [-1.01, 1.76, 30.98], [1.93, 5.86, 29.07], [-9.65, 11.79, 27.39], [-0.96, 1.74, 24.84], [1.91, 5.9, 23.33], [-9.64, 11.72, 21.22], [-0.73, 1.28, 19.25], [-9.34, 5.07, 34.6], [-6.88, 4.76, 32.94], [-7.8, 7.09, 30.98], [-9.13, 4.97, 29.07], [-6.7, 4.67, 27.39], [-7.75, 7.08, 24.84], [-9.13, 4.96, 23.34], [-6.7, 4.54, 21.22], [-7.5, 6.53, 19.11], [-8.89, 9.52, 34.6], [-6.44, 9.21, 32.94], [-11.63, 5.31, 30.98], [-8.69, 9.42, 29.07], [-6.25, 9.12, 27.39], [-11.58, 5.3, 24.84], [-8.7, 9.43, 23.35], [-6.31, 9.05, 20.88], [-11.41, 5.33, 19.88], [-1.66, 8.63, 34.6], [-3.49, 2.09, 32.94], [-4.41, 4.42, 30.98], [-1.46, 8.53, 29.07], [-3.31, 2.0, 27.39], [-4.35, 4.41, 24.84], [-1.45, 8.56, 23.29], [-3.05, 1.99, 21.02], [-4.29, 4.36, 19.72], [-5.5, 6.85, 34.6], [-3.04, 6.54, 32.94], [-3.96, 8.87, 30.98], [-5.3, 6.75, 29.07], [-2.86, 6.45, 27.39], [-3.91, 8.85, 24.84], [-5.31, 6.73, 23.3], [-2.91, 6.54, 21.03], [-3.84, 8.82, 19.39]], "largest_force_eV_per_A": 0.023}, "notes_on_the_results": {"warnings": ["Sb₂Te has few states at its Fermi level, which its faces, strain or doping can therefore move, and it's calculated without spin–orbit coupling."]}, "run_times": ["structure search with the learned potential PET-MAD and D3 (183 atoms): 631 s on 16 vCPUs (AMD EPYC).", "r²SCAN+rVV10 relaxation of a slab in our DFT code, 7 runs (63 to 183 atoms): 31 to 1,366 s each on 16 vCPUs (Intel Xeon).", "r²SCAN+rVV10 single point of a slab in our DFT code, 3 runs (183 atoms): 644 to 905 s each on 60 vCPUs (Intel Xeon).", "r²SCAN+rVV10 single point of a slab in our DFT code, 4 runs (63 to 120 atoms): 142 to 748 s each on 16 vCPUs (Intel Xeon)."]}